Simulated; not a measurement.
{"formula": "MgSiP2", "space_group": "Pna2_1", "property": "point defect", "of": {"defect": "As on Si's site"}, "method": {"name": "HSE06 supercell at one k-point, with the atoms held where r²SCAN left them after a search in PBEsol, and corrected for its size", "program": "VASP 6.6.1, with our DFT code for the band gap and the permittivities, and pydefect 0.10.1 for the correction"}, "notes": ["Charges from +1 to −1 were calculated, in a supercell of 64 atoms whose images lie 12.2 Å apart. There, at one mean-value k-point, away from Γ, VASP relaxed ten defect structures with PBEsol, and then, with r²SCAN, the best at each charge that the defect held. A relaxation stops, often at its first step in the second functional, once it is predicted to gain under 4 meV more in the first or 8 meV in the second, and that gain is counted. One that runs out of steps may have up to 50 meV left. The size correction (after Kumagai and Oba) uses a static permittivity of 9.7 to 10.4 by axis.", "Only the nearest neighbours are listed, so longer bonds may be left out.", "The remaining notes are on the crystal's structure and ground state.", "The gap in r²SCAN is typically 20 to 30% too narrow, by our tests."], "caution": "Some of these results are doubtful; see the notes after them.", "values": {"host_band_gap_eV": 2.54, "stable_charges": [1, 0, -1], "transition_levels": [{"charges": "+1/0", "above_valence_band_eV": 1.56, "below_conduction_band_eV": 0.98}, {"charges": "0/-1", "above_valence_band_eV": 1.95, "below_conduction_band_eV": 0.6}]}, "structure": {"cell": {"a": 6.574, "b": 8.04, "c": 6.349}, "sites": [["Mg", "4a", 0.0881, 0.1205, 0], ["Si", "4a", 0.0694, 0.626, 0.0038], ["P", "4a", 0.0524, 0.6072, 0.3593], ["P", "4a", 0.1029, 0.1458, 0.3997]], "relaxed_in": "r²SCAN", "starting_structure": "a calculated one from the Alexandria database"}, "ground_state": {"method": "r²SCAN", "program": "our DFT code", "energy_above_hull_meV_per_atom": 0, "magnetic_order": "none"}, "notes_on_the_results": {"notes": ["VASP then ran HSE06 on three of the defect's structures and on the perfect cell, with the atoms held. Those are the states that were stable in r²SCAN or might become so, and the hybrid hasn't tested any other charge. The valence-band top is the perfect cell's highest level, moved by r²SCAN's step from its k-point to the true top, and the gap of 2.5 eV is HSE06's by our DFT code.", "As the Fermi level rises through the gap, the defect's charge goes from +1 to 0, then −1. (+1/0) lies 1.56 eV above the valence-band top and 0.98 eV below the conduction-band bottom. (0/−1) lies 1.95 eV above the valence-band top and 0.60 eV below the conduction-band bottom.", "Counting from the valence-band top, the study from r²SCAN's energies, in the same gap, has (+1/0) at 1.49 eV; (0/−1) at 1.91 eV.", "At a charge of +1, it has 4 P at 2.30 to 2.34 Å, where Si had 4 P at 2.24 to 2.27 Å. At a charge of 0, with one unpaired electron and 82% of the atoms' spin on one As and four P, it has 4 P at 2.36 to 2.40 Å, where Si had 4 P at 2.24 to 2.27 Å. At a charge of −1, it has 4 P at 2.42 to 2.48 Å, where Si had 4 P at 2.24 to 2.27 Å.", "HSE06 often makes so wide a gap too narrow, by a few tenths of an eV or, in the widest, by over 2 eV, so levels may lie further from one edge or both than is given, and one just inside the true gap may be missed.", "Another form of this crystal is 2 meV per atom lower, so this one may be unstable to a distortion that this supercell can't hold."], "on_the_method": {"known_error": "Twenty donors' levels were 0.13 eV from measured ones on average, but the eight deeper than 0.1 eV were 0.3 off and the worst 1.2."}}, "run_times": {"this_property": ["Our DFT code, r²SCAN single point (16 atoms, 36 k-points): 12 s on 4 vCPUs (AMD EPYC).", "Our DFT code, HSE06 single point with band energies (16 atoms, 36 k-points, bands at 6 k-points): 2.0 min on 16 vCPUs (AMD EPYC).", "Our DFT code, r²SCAN single point with band energies (16 atoms, 64 k-points, bands at 4 k-points): 15 s on 4 vCPUs (AMD EPYC).", "Our DFT code, r²SCAN DFPT Γ-point phonons, permittivity and Born charges with their ground state (16 atoms, 48 k-points, 180-point k-mesh for the density and further k-points of its own for the field's response): 90 s on 16 vCPUs (AMD EPYC).", "pydefect, finite-size charge corrections, 12 runs: 2 to 3 s each on 4 vCPUs, summing to 25 s.", "Its runs, timed or not, include those on the perfect crystal, and the semilocal search for the defect's structures."]}}